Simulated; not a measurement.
{"formula": "MnZr(AsO4)2", "space_group": "I-4m2", "property": "band gap", "method": {"name": "HSE06, without phonons or spin–orbit coupling", "program": "dft", "known_error": "We have no test on such salts of divalent manganese, and in our tests on ten ionic halides without moments, to which it gave 4 to 6 eV, HSE06 was 1.1 to 2.6 eV narrower than the measured band gap."}, "notes": ["Whether the gap is direct is judged in the zone of the magnetic cell, which is twice as large as the crystal's primitive cell and folds its bands.", "Excitations within a partly filled d shell can absorb light far below this gap.", "The remaining notes are on the crystal's structure and ground state.", "r²SCAN+U can choose the wrong magnetic order, or give one to a crystal that really has none."], "structure": {"cell": {"a": 6.79, "c": 6.148}, "sites": [["Mn", "2a", 0, 0, 0], ["Zr", "2c", 0, 0.5, 0.25], ["As", "2b", 0, 0, 0.5], ["As", "2d", 0, 0.5, 0.75], ["O", "8i", 0.191, 0, 0.6742], ["O", "8i", 0.3173, 0, 0.0628]], "relaxed_in": "r²SCAN+U (U = 1.7 eV on Mn)", "starting_structure": "a calculated one from the Alexandria database"}, "values": {"band_gap_eV": 4.28, "gap_type": "indirect, but nearly direct", "least_direct_gap_eV": 4.3, "sizes_of_the_largest_moments_within_atomic_spheres_μB": {"Mn": 4.32}}, "ground_state": {"method": "r²SCAN+U", "program": "dft", "energy_above_hull_meV_per_atom": 0, "band_gap_eV": 3.21, "magnetic_order": "antiferromagnetic"}, "run_times": {"this_property": ["HSE06 single point with band energies (24 atoms, 18 k-points, bands at 5 k-points, spin-polarised): 59 s on 16 vCPUs (AMD EPYC)."]}}